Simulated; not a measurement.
{"formula": "C7H11LaN10O6", "space_group": "I2_12_12_1", "property": "spin–orbit splittings at the band edges", "method": {"name": "r²SCAN with spin–orbit coupling", "program": "dft", "known_error": "In our tests on 11 semiconductors with no atom heavier than tellurium, r²SCAN's split-off energies were typically 5% under the measured ones (in Carrier and Wei, arXiv:cond-mat/0403409), while its gaps are usually too narrow, and its spin splittings have had only one test against measurement (Sakano et al., arXiv:1205.3005)."}, "notes": ["The bands, and so the gap, were made self-consistent with spin–orbit coupling, with no atom moved.", "Coordinates of k are in the reciprocal axes of the conventional cell.", "The remaining notes are on the crystal's structure and ground state.", "The gap in r²SCAN+rVV10 is typically 20 to 30% too narrow, by our tests."], "values": {"r²SCAN_gap_without_the_coupling_eV": 3.87, "r²SCAN_gap_with_the_coupling_eV": 3.87, "valence_top_at": "Γ", "conduction_bottom_at": "near k = (0, 0, 0.5)", "valence_spin_splitting_meV": 0, "valence_spin_splitting_coefficient_α_eV_Å": "under 0.05", "conduction_spin_splitting_meV": 0}, "structure": {"cell": {"a": 8.958, "b": 12.958, "c": 12.53}, "sites": [["La", "4c", 0, 0.25, 0.2146], ["C", "4a", 0.1553, 0, 0.25], ["C", "4a", 0.3205, 0, 0.25], ["C", "4b", 0.25, 0.2274, 0], ["C", "4b", 0.25, 0.3393, 0], ["C", "4b", 0.25, 0.5444, 0], ["C", "8d", 0.1632, 0.4889, 0.0713], ["O", "4b", 0.25, 0.843, 0], ["O", "4c", 0, 0.25, 0.4173], ["O", "8d", 0.0899, 0.0832, 0.2715], ["O", "8d", 0.2339, 0.2798, 0.7238], ["N", "8d", 0.0447, 0.45, 0.7406], ["N", "8d", 0.0952, 0.0837, 0.7341], ["N", "8d", 0.1628, 0.1691, 0.0613], ["N", "8d", 0.1633, 0.3856, 0.0725], ["N", "8d", 0.1977, 0.0719, 0.0365], ["H", "4b", 0.25, 0.6279, 0], ["H", "8d", 0.0797, 0.2212, 0.4614], ["H", "8d", 0.0914, 0.473, 0.3712], ["H", "8d", 0.2427, 0.1107, 0.5605], ["H", "8d", 0.1702, 0.2179, 0.7258], ["H", "8d", 0.171, 0.3418, 0.7313]], "relaxed_in": "r²SCAN+rVV10", "starting_structure": "a measured one from the Crystallography Open Database"}, "ground_state": {"method": "r²SCAN+rVV10", "program": "dft", "energy_above_hull_meV_per_atom": 209, "magnetic_order": "none"}, "notes_on_the_results": {"notes": ["Without the coupling, neither edge is a threefold level that lies clear of the other bands, so no split-off energy is given.", "Spins at the valence edge: the band's two branches lie within 1 meV of each other. Near Γ they have no splitting that is linear in k, or one with a coefficient under 0.05 eV Å.", "Spins at the conduction edge: the band's two branches lie within 1 meV of each other. The edge is a valley away from the k-points at which time reversal makes them meet, so it has no linear coefficient."]}, "run_times": {"this_property": ["r²SCAN single point, 2 runs (70 atoms): 12 s (16 k-points) and 23 s (48 k-points) on 16 vCPUs (AMD EPYC).", "r²SCAN single point with band energies, 2 runs (70 atoms, 16 k-points): 25 s (bands at 12 k-points) and 41 s (bands at 37 k-points) on 16 vCPUs (AMD EPYC).", "r²SCAN+SOC single point with band energies (70 atoms, 16 k-points, with a search for the band edges over many further k-points): 3.3 min on 16 vCPUs (AMD EPYC).", "Together these used 80 vCPU-minutes."]}}